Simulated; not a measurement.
{"formula": "V2CAs", "space_group": "P6_3/mmc", "property": "vacancy", "of": {"defect": "V vacancy", "charge": 0}, "method": {"name": "r²SCAN supercell, relaxed in a fixed cell", "program": "dft", "known_error": "In 25 pure metals the vacancy's energy was 0.3 eV from the measured one on average and up to 1.1 eV off; no alloy or metallic compound was checked, and of magnetic compounds only two oxides, whose O vacancies were 0.3 and 0.9 eV too high."}, "notes": ["It is in a supercell of 72 atoms that repeats every 9.3 Å.", "In the compound the chemical potential of V is at most its element's, and wherever it is lower, the vacancy costs less by as much."], "values": {"formation_energy_with_its_atom_put_in_its_element_eV": 3.0, "the_same_with_no_atom_moved_eV": 3.28, "element_as": "bcc V (space group Im-3m)", "change_of_net_moment_muB": 0.0}, "structure": {"cell": {"a": 3.11, "c": 11.243}, "sites": [["V", "4f", "1/3", "2/3", 0.5915], ["C", "2a", 0, 0, 0], ["As", "2c", "1/3", "2/3", 0.25]], "relaxed_in": "r²SCAN", "starting_structure": "a calculated one from the Materials Project"}, "ground_state": {"method": "r²SCAN", "program": "dft", "energy_above_hull_meV_per_atom": 12, "magnetic_order": "none"}, "notes_on_the_results": {"notes": ["Relaxing moves the nearest atoms: 3 C by 0.03 Å outwards.", "A learned potential (PET-OMat) gave DFT its first guess, and found no other low minimum by pushing the atoms around this vacancy."]}, "run_times": {"this_property": ["The learned potential PET-OMat, relaxations of a supercell with a vacancy (71 atoms, 1 defect position): 21 s on 16 vCPUs (Intel Xeon).", "r²SCAN relaxation in a fixed cell, 2 runs (3×3×3 k-mesh): 38 s (72 atoms, 4 steps) and 61 s (71 atoms, 7 steps) on 16 vCPUs (AMD EPYC).", "r²SCAN single point, 4 runs (71 atoms): from 22 s (3×3×3 k-mesh) to 2.0 min (245 k-points) on 16 vCPUs (AMD EPYC), summing to 4.4 min.", "r²SCAN single point, 2 runs (8 atoms): 5 s (243 k-points) and 7 s (2,205 k-points) on 4 vCPUs.", "Together these used 1.7 vCPU-hours.", "Its runs, timed or not, include those on the perfect crystal, but not any shared ones behind its element's energy."]}}